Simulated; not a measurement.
{"formula": "CoPd4Cu", "space_group": "P4/mmm", "property": "magnetic ground state among collinear orders", "method": {"name": "r²SCAN", "program": "dft", "known_error": "On metals of V to Ni other than oxides and halides in our tests, it told rightly whether a magnet has a net moment or is an antiferromagnet in 82 of 96, made strong magnets' net moments 14% too large on average, and gave moments to 13 of 22 that have no magnetic order. Its competing phases and elements may have used one too. Put on one zero, their energies agreed within 0.13 meV per atom in nine of ten, but about one magnetic run in fifty ended in another state."}, "notes": ["The moments are spins alone, and a site's is that within a sphere whose radius is about 0.4 of its atom's shortest bond.", "A label such as Pd1 counts that element's sites, in the structure's order.", "Moments that are too large can reverse the polarisation's sign, as they do in iron.", "r²SCAN puts the magnetic metals Cr, Fe and Co too low in energy beside many of their compounds, so one that has been made can seem unstable, most of all where that element is among its competing phases.", "In our tests r²SCAN made most magnetic metals' net moments too large, a few by over half. A weak moment can be several times too large, and even a large one may not be real."], "caution": "Some of these results are doubtful; see the notes after them.", "values": {"magnetic_order": "ferromagnetic", "kind_of_order_is_decided_in_this_method": false, "net_moment_μB_per_formula_unit": 2.9, "magnetisation_T": 0.41, "site_moments_μB": {"Co": 2.28, "Pd1": 0.06, "Pd2": 0.31}, "spin_polarisation_at_fermi_level_percent": -54, "list_of_orders": [{"order": "spins opposed in none of the Co–Co pairs at 2.71 Å, none at 3.84 Å and all at 11.25 Å", "energy_meV_per_magnetic_atom": -16.0}, {"order": "parallel spins", "energy_meV_per_magnetic_atom": 0}, {"order": "spins opposed in 1/4 of the Co–Co pairs at 2.71 Å, half at 3.84 Å and all at 11.25 Å", "energy_meV_per_magnetic_atom": 73}, {"order": "spins opposed in half of the Co–Co pairs at 2.71 Å, half at 3.84 Å and all at 11.25 Å", "energy_meV_per_magnetic_atom": 98}, {"order": "spins opposed in all of the Co–Co pairs at 2.71 Å, none at 3.84 Å and none at 11.25 Å", "energy_meV_per_magnetic_atom": 110}]}, "structure": {"cell": {"a": 2.72, "c": 11.2}, "sites": [["Co", "1a", 0, 0, 0], ["Pd", "2g", 0, 0, 0.3415], ["Pd", "2h", 0.5, 0.5, 0.158], ["Cu", "1d", 0.5, 0.5, 0.5]], "relaxed_in": "r²SCAN", "starting_structure": "a calculated one from the Alexandria database"}, "ground_state": {"method": "r²SCAN", "program": "dft", "energy_above_hull_meV_per_atom": 5}, "notes_on_the_results": {"notes": ["By their coarse meshes of k-points, the list's energies can be several meV off.", "The polarisation is averaged over about 0.1 eV, and is negative since it favours the minority spin.", "The magnetic order is undecided, since the lowest states are too close to rank with confidence. One of them has opposed spins and no net moment, and the values are for another.", "This is the lowest state found from ten collinear starts. The list's distances and energies, per Co, are from rougher runs with fewer k-points, on the structure relaxed from parallel spins. With the two compared states relaxed and with the full k-points, the best other state lies 1.1 meV per Co higher. The list leaves out further states, from +110 up."]}}